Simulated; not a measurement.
{"formula": "Ba2ZnSb2", "space_group": "Ibam", "property": "relaxed structure and formation energy", "method": {"name": "r²SCAN+rVV10", "program": "dft", "known_error": "On compounds with a large volume per atom in our tests, it missed measured formation enthalpies by 0.06 eV per atom and volumes by 1.7% on average."}, "notes": ["A learned potential took the relaxation's first steps, and DFT finished it. No distortion of lower symmetry was looked for, except any that an order of spins or orbitals brings, so the crystal may be unstable against one.", "The values with spin–orbit coupling rest on a further run, with no atom moved. All the others leave it out.", "The hull is built from a list of measured and predicted phases of these elements, in the same method. Most of those were relaxed by a learned potential and then loosely by DFT, which in a few left the potential's cell as it was.", "The formation energy is relative to bcc Ba, hcp Zn and rhombohedral Sb.", "Our list of phases has no other structure of this formula, so none was compared.", "Without spin–orbit coupling, a narrow gap in r²SCAN+rVV10 of a compound of Sb, Te, Hg or Tl can be too wide as well as too narrow.", "With spin–orbit coupling a gap in r²SCAN+rVV10 is usually too narrow, so it needn't be nearer the real one than the gap without."], "caution": "Some of these results are doubtful; see the notes after them.", "structure": {"cell": {"a": 7.197, "b": 14.161, "c": 6.967}, "sites": [["Ba", "8j", 0.2038, 0.3632, 0], ["Zn", "4a", 0, 0, 0.25], ["Sb", "8j", 0.2054, 0.1104, 0]], "relaxed_in": "r²SCAN+rVV10", "before_relaxation": {"source": "a measured one from the Crystallography Open Database", "space_group": "Ibam", "cell": {"a": 7.192, "b": 14.133, "c": 6.96}, "sites": [["Ba", "8j", 0.2022, 0.3627, 0], ["Zn", "4a", 0, 0, 0.25], ["Sb", "8j", 0.2066, 0.111, 0]]}}, "values": {"formation_energy_eV_per_atom": -1.075, "energy_above_hull_meV_per_atom": 0, "cohesive_energy_eV_per_atom": 3.42, "band_gap_eV": 0.56, "gap_is_direct": false, "least_direct_gap_eV": 0.72, "density_g_per_cm3": 5.46, "volume_Å3_per_atom": 35.5, "magnetic_order": "none", "formation_energy_with_spin_orbit_eV_per_atom": -1.076, "band_gap_with_spin_orbit_eV": 0.36, "least_direct_gap_with_spin_orbit_eV": 0.55, "dimensions_of_bonding": 3, "is_polar": false, "nearest_neighbours_Å": {"Zn–Sb": 2.77, "Ba–Zn": 3.37}, "neighbours": {"Ba": "2 Zn at 3.37 Å and 6 Sb at 3.56 to 3.63 Å", "Zn": "4 Sb at 2.77 Å and 4 Ba at 3.37 Å", "Sb": "2 Zn at 2.77 Å (78° apart) and 6 Ba at 3.56 to 3.63 Å"}, "shortest_distances_of_other_pairs_Å": {"Zn–Zn": 3.48}, "lowest_mixture_of_other_formulas": [{"formula": "Ba5Sb4", "space_group": "Cmce", "share_of_atoms": 0.586, "formation_energy_eV_per_atom": -1.316, "structure_is_from": "the Materials Project"}, {"formula": "BaZn2Sb2", "space_group": "Pnma", "share_of_atoms": 0.349, "formation_energy_eV_per_atom": -0.667, "structure_is_from": "the Materials Project"}, {"formula": "BaZn13", "space_group": "Fm-3c", "share_of_atoms": 0.065, "formation_energy_eV_per_atom": -0.219, "structure_is_from": "the Materials Project"}], "energy_above_that_mixture_meV_per_atom": -58}, "measured": ["Measured at 200 K: a = 7.192 Å, b = 14.133 Å and c = 6.960 Å (Saparov and Bobev, Inorganic Chemistry, 2010; COD 4315626). The relaxed volume is 0.4% larger. In the measured cell, the relaxed fractional coordinates put every atom within 0.02 Å of its measured place.", "Measured: volume 35.37 Å³/atom (200 K, diffraction)."], "notes_on_the_results": {"notes": ["With a gap as narrow as this crystal's, r²SCAN+rVV10 can put the wrong valley lowest, as it does in Ge.", "The relaxed crystal is itself among the listed phases, one from the Materials Project, and the Materials Project or the COD lists a sample in its space group.", "No moments survive from a start with parallel spins.", "The band gap is indirect, from Γ to the zone-boundary point k = (0, 1, 0). The least direct gap lies at the zone-boundary point k = (0, 1, 0). Here k is in the reciprocal axes of the conventional cell."]}, "run_times": {"relaxation_and_ground_state": ["r²SCAN+rVV10 single point, 3 runs (10 atoms): from 16 s (32 k-points) to 33 s (32 k-points, spin-polarised) on 4 vCPUs (AMD EPYC), summing to 68 s.", "r²SCAN+rVV10 relaxation, 2 runs (10 atoms): 23 s (128 k-points, 2 steps) and 33 s (48 k-points, 6 steps) on 16 vCPUs.", "r²SCAN+rVV10 single point with band energies (10 atoms, 72 k-points, bands at 80 k-points): 9 s on 16 vCPUs (AMD EPYC).", "r²SCAN+rVV10 single point with band energies (10 atoms, 72 k-points, bands at 22 k-points): 18 s on 4 vCPUs (AMD EPYC).", "r²SCAN+rVV10+SOC single point with band energies, 2 runs (10 atoms, 32 k-points): 38 s (bands at 10 k-points) and 6.3 min (with a search for the band edges) on 16 vCPUs.", "Together these used 2.2 vCPU-hours."]}}